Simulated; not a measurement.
{"formula": "Tl2Sc2ZrSe6", "space_group": "C2/m", "property": "effective masses", "method": {"name": "r²SCAN+rVV10 without spin–orbit coupling or phonons, as the bare bands' conductivity masses, averaged over each edge's carriers at 300 K", "program": "The DFT code and BoltzTraP2 26.3.1", "known_error": "In our tests against HSE06 with spin–orbit coupling, r²SCAN's mean masses were 8% off for the electrons of 12 semiconductors and 13% off for the holes of nine, which were mostly too light."}, "notes": ["A carrier's mass is the harmonic mean over directions.", "The distance to the next band is the least at one k-point, among the states within 0.1 eV of the edge.", "Spin–orbit coupling on its heavy atoms can change the masses markedly.", "Coordinates of k are in the reciprocal axes of the conventional cell.", "The remaining notes are on the crystal's structure and ground state.", "Without spin–orbit coupling, a narrow gap in r²SCAN+rVV10 of a compound of Sb, Te, Hg or Tl can be too wide as well as too narrow."], "structure": {"cell": {"a": 6.696, "b": 11.621, "c": 8.051, "beta": 106.19}, "sites": [["Tl", "4g", 0, 0.166, 0], ["Sc", "4h", 0, 0.3321, 0.5], ["Zr", "2c", 0, 0, 0.5], ["Se", "4i", 0.2676, 0, 0.3023], ["Se", "8j", 0.233, 0.1647, 0.6976]], "relaxed_in": "r²SCAN+rVV10", "starting_structure": "a calculated one from the Alexandria database"}, "values": {"electron_mass_mₑ": 0.88, "electron_masses_by_direction_mₑ": {"along b": 0.54, "along a": 0.75, "normal to the ab plane": 4.3}, "electron_density_of_states_mass_mₑ": 2.7, "effective_density_of_conduction_states_at_300_K_per_cm3": 1.1e+20, "conduction_bottom_at": "zone-boundary point k = (0.5, 0.5, 0)", "distance_to_the_next_conduction_band_eV": 0.23, "hole_mass_mₑ": 0.41, "hole_masses_by_direction_mₑ": {"at 4° from the normal to the ab plane": 0.19, "along b": 0.84, "at 4° from a": 1.0}, "hole_density_of_states_mass_mₑ": 0.53, "effective_density_of_valence_states_at_300_K_per_cm3": 9.6e+18, "valence_top_at": "zone-boundary point k = (0, 0, 0.5)", "distance_to_the_next_valence_band_eV": 0.39}, "ground_state": {"method": "r²SCAN+rVV10", "program": "dft", "energy_above_hull_meV_per_atom": 1, "magnetic_order": "none"}, "run_times": {"this_property": ["r²SCAN+rVV10 single point with band energies, 6 runs (11 atoms, 40 k-points): from 8 s (bands at 44 k-points) to 54 s (bands at 320 k-points) on 16 vCPUs (Intel Xeon), summing to 3.0 min.", "BoltzTraP2, band interpolation and Boltzmann transport (11 atoms, 5 bands, 597 irreducible k-points): 30 s on 4 vCPUs (AMD EPYC).", "Together these used 50 vCPU-minutes."]}}